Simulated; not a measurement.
{"formula": "La4O4Se3", "space_group": "Amm2", "property": "refractive index and optical absorption", "method": {"name": "r²SCAN by independent particles, moved to HSE06's gap, without excitons, local fields, phonons or spin–orbit coupling", "program": "dft", "known_error": "In our tests on 54 crystals with direct gaps over 1.2 eV, it missed the refractive index measured below the gap by 3% on average, while Abbe numbers were about a quarter too high, and absorption near the edge was often only half the measured."}, "notes": ["Local fields, which are strong in a molecule or a molecular ion, would lower the index most along its bonds, and can halve the birefringence. r²SCAN misplaces the f levels of La, so the transitions from or to them are unreliable.", "The onsets share the error of HSE06's gap. In our tests on 150 semiconductors to which it gave 1 to 4 eV, HSE06 missed the measured gap by 0.3 eV on average, and was up to about 1 eV too narrow in ionic ones.", "Coordinates of k are in the reciprocal axes of the conventional cell.", "The remaining notes are on the crystal's structure and ground state.", "The gap in r²SCAN is typically 20 to 30% too narrow, by our tests."], "values": {"refractive_index_at_long_wavelengths": 2.62, "electronic_permittivity": 6.87, "refractive_index_at_589_nm": 3.27, "refractive_index_at_589_nm_by_polarisation": {"along a": 4.58, "along b": 2.39, "along c": 2.33}, "birefringence_at_long_wavelengths": 0.973, "birefringence_at_589_nm": 2.25, "abbe_number": null, "onset_of_direct_absorption_at_1_per_μm_eV": 2.28, "onset_above_band_gap_eV": 0.04, "onset_of_direct_absorption_at_10_per_μm_eV": 2.35, "direct_absorption_at_589_nm_per_μm": 0, "efficiency_of_an_ideal_solar_cell_0.5_μm_thick_by_direct_absorption_percent": 16.4}, "structure": {"cell": {"a": 8.571, "b": 4.107, "c": 13.245}, "sites": [["La", "2a", 0, 0, 0], ["La", "2b", 0.5, 0, 0.0174], ["La", "4c", 0.2368, 0, 0.6844], ["O", "2a", 0, 0, 0.5864], ["O", "2b", 0.5, 0, 0.6148], ["O", "4c", 0.244, 0, 0.0892], ["Se", "2a", 0, 0, 0.3106], ["Se", "4c", 0.3548, 0, 0.3569]], "relaxed_in": "r²SCAN", "starting_structure": "a measured one from the Crystallography Open Database"}, "measured": ["The measured optical gap is about 1.9 eV, at an unstated temperature, by diffuse reflectance, taken here to be of the form with space group Amm2 (Strobel et al., Inorganic Chemistry, 2008).", "A measured optical gap includes the effect of vibrations, which usually narrow it, by as much as 1 eV in the widest gaps. The exciton's binding lowers it too, and only some calculations include that. It can lie above a calculated one where the gap is indirect or forbidden, or where it is read from a Tauc plot, which depends on the kind of transition that is assumed."], "ground_state": {"method": "r²SCAN", "program": "dft", "energy_above_hull_meV_per_atom": 0, "magnetic_order": "none"}, "notes_on_the_results": {"notes": ["Every transition is moved up by 0.43 eV, which makes the least direct gap 2.28 eV, as in HSE06. The band gap in HSE06 is 2.24 eV, and without phonons nothing is absorbed between the two.", "The transition across r²SCAN's least direct gap, at the zone-boundary point k = (0.5, 0, 0), is allowed: its Kane energy 2|p|²/m is 7.2 eV, as a mean over polarisations (22 along a, 0.12 along b and 0.00 along c). That is summed over the 2 transitions within about 0.03 eV of the lowest.", "Some polarisation reaches 1 per μm at 2.28 eV, and at 3.52 eV all of them do, a spread of 1.23 eV. By axis, it is first reached at 2.28 eV along a, 3.52 eV along b and 3.44 eV along c.", "Up to 9 eV, the mean ε₂, smoothed, has peaks of 13 at 2.6 eV and 6.8 at 7.6 eV.", "The mean index rises by 0.7632 from 656 to 486 nm, for an Abbe number of 3.0, which doesn't count, since the crystal absorbs at or near those wavelengths.", "Sunlight (AM1.5G) offers 9.9 mA/cm² above the band gap of 2.24 eV, of which a film 500 nm thick on a mirror, with no reflection at its front, absorbs 9.2. With only the radiative loss of a perfect absorber with that gap, a film's efficiency would be 16.4%."]}, "run_times": {"this_property": ["HSE06 single point with band energies (11 atoms, 48 k-points, bands at 2 k-points): 76 s on 16 vCPUs (AMD EPYC).", "r²SCAN single point with independent-particle optics, 2 runs (11 atoms, 96 k-points): 27 s (1 k-point for the optics, 67 empty bands) and 5.2 min (93 empty bands) on 4 vCPUs (AMD EPYC).", "Together these used 43 vCPU-minutes."]}}